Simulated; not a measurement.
{"formula": "MnIn5", "space_group": "I4/mcm", "property": "magnetic moments under pressure", "method": {"name": "r²SCAN, from cells of slightly less and more volume with the shape and atoms relaxed, at 0 K", "program": "dft", "known_error": "In our tests of r²SCAN on three strongly magnetic metals, the net moment's fall with pressure was within 12% of the measured one in two of them, but three times too small in YFe₂, and in 29 crystals whose d ln m/d ln V was 1 or more, another meta-GGA found no magnetic order in half, and typically differed by a factor of two in the rest."}, "notes": ["The remaining notes are on the crystal's structure and ground state.", "r²SCAN can give a metal moments that are too large, or that the real one lacks, and can choose the wrong order."], "structure": {"cell": {"a": 7.22, "c": 11.103}, "sites": [["Mn", "4a", 0, 0, 0.25], ["In", "4c", 0, 0, 0], ["In", "16l", 0.154, 0.654, 0.1423]], "relaxed_in": "r²SCAN", "starting_structure": "a guess, made by putting other elements into a known structure and scaling its cell"}, "values": {"log_moment_slope_with_log_volume": 0.54, "hydrostatic_bulk_modulus_GPa": 45.9}, "ground_state": {"method": "r²SCAN", "program": "dft", "energy_above_hull_meV_per_atom": 21, "magnetic_order": "antiferromagnetic"}, "notes_on_the_results": {"notes": ["With 2% less and more volume (steps of 0.02 in ln V), and the shape and atoms relaxed, in the same magnetic order, the pressure changes by +0.97 and −0.87 GPa, which is a bulk modulus of 45.9 GPa. Each 1% of volume changes a by 0.40% and c by 0.20%.", "The integral of the spin density's size, which is 0.76 μB per atom, changes by −1.11% when squeezed and by +1.06% when stretched, so d ln m/d ln V is 0.54."]}, "run_times": {"this_property": ["r²SCAN relaxation in a fixed cell, 7 runs (24 atoms, 150 k-points, spin-polarised): from 17 s to 44 s (both of those: 1 step) on 16 vCPUs, summing to 2.9 min."]}}